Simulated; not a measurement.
{"formula": "ZnV2O4", "space_group": "I4_1/a", "property": "quasiparticle band gap", "method": {"name": "G₀W₀ from r²SCAN, without phonons or spin–orbit coupling, but for the values that name the coupling", "program": "VASP 6.6.1", "known_error": "In our tests on 16 magnetic insulators of 3d metals, G₀W₀ from r²SCAN missed the measured gap, mostly an optical one, by 0.35 eV on average and by 1.1 at worst, and was usually too narrow."}, "notes": ["The d orbitals of V are filled as in the ground state, but neither r²SCAN nor G₀W₀ has a U.", "Whether the gap is direct is judged in the zone of the magnetic cell, which is twice as large as the crystal's primitive cell and folds its bands.", "VASP gives the quasiparticle levels, in the ground state's magnetic order, and our own scripts extrapolate them in k-points and basis and interpolate them between k-points.", "The remaining notes are on the crystal's structure and ground state.", "r²SCAN+U can choose the wrong magnetic order, or give one to a crystal that really has none.", "With a U, an order of the d orbitals can distort a crystal far more than it really does."], "caution": "Some of these results are doubtful; see the notes after them.", "structure": {"origin_choice": 2, "cell": {"a": 5.976, "c": 8.332}, "sites": [["Zn", "4a", 0, 0.25, 0.125], ["V", "8d", 0, 0, 0.5], ["O", "16f", 0.0077, 0.0194, 0.7397]], "relaxed_in": "r²SCAN+U (U = 1 eV on V)", "starting_structure": "a measured one from the Crystallography Open Database"}, "values": {"band_gap_eV": 1.26, "gap_type": "indirect, but nearly direct", "least_direct_gap_eV": 1.3, "numerical_error_eV": 0.18, "band_gap_with_spin_orbit_eV": 1.25, "band_gap_in_r²SCAN_eV": 0.7, "quasiparticle_weight_at_valence_top": 0.62, "quasiparticle_weight_at_conduction_bottom": 0.62}, "ground_state": {"method": "r²SCAN+U", "program": "our DFT code", "energy_above_hull_meV_per_atom": 0, "band_gap_eV": 1.39, "magnetic_order": "antiferromagnetic"}, "notes_on_the_results": {"notes": ["Other k-points, in another valley or along a flat band, lie so near an edge in energy that whether the gap is direct is too close to tell.", "In r²SCAN+U the conduction-band bottom lies elsewhere.", "By their charge within the atoms' spheres, the states at the top are 73% V d and 14% O p, and those at the bottom 75% V d. In these runs r²SCAN's own gap is 0.70 eV. The electrons' permittivity ε∞, in the RPA on r²SCAN's orbitals, is 7.1 on the finest mesh, and 6.6 on the one before. The quasiparticles' weights Z are 0.62 at the top and 0.62 at the bottom.", "Convergence: meshes of 2 and 8 k-points, with the screening and the empty bands cut off at 100 eV, put the two edge states 1.32 eV apart. Extrapolating the mesh changes that by 0.00 eV, and extrapolating the basis by −0.06 eV. These steps are numerical, and only their sum is G₀W₀'s gap. The basis's effect was found on a coarse mesh, in the chemical cell with parallel spins, with cutoffs of up to 370 eV, and carried to these states by a fit on their orbitals. The gap's numerical error is about ±0.18 eV, mostly from the basis.", "With spin–orbit coupling and the spins along c, the gap is 1.25 eV. The shifts are those of like states in PBEsol+U, at the edges' k-points and others near them in energy. They are found in a fixed potential, so any reordering of the d orbitals is left out. Self-consistent r²SCAN+U was tried first, but didn't finish, or didn't reach this state or find its like levels.", "The remaining notes are on the crystal's structure and ground state.", "The crystal's relaxation began in space group Fd-3m with 14 atoms in the primitive cell, and didn't keep that symmetry."]}, "run_times": {"this_property": ["VASP, G₀W₀@r²SCAN quasiparticle energies with ground states in r²SCAN+U and r²SCAN, 2 runs (100 eV screening cutoff, spin-polarised): 6.2 min (14 atoms, 4 k-points, 416 bands) and 8.6 min (28 atoms, 2 k-points, 816 bands) on 16 vCPUs (AMD EPYC).", "VASP, G₀W₀@r²SCAN quasiparticle energies with ground states in r²SCAN+U and r²SCAN, 3 runs (spin-polarised): from 19 min (14 atoms, 4 k-points, 1,472 bands, 260 eV screening cutoff) to 1.7 h (14 atoms, 4 k-points, 2,464 bands, 370 eV screening cutoff) on 32 vCPUs, summing to 2.6 h.", "VASP, r²SCAN+U band energies with and without spin–orbit coupling, including ground states in r²SCAN+U and r²SCAN, with its SCF unconverged (28 atoms, 2 k-points, spin-polarised): 90 min on 16 vCPUs (AMD EPYC).", "VASP, PBEsol+U band energies with and without spin–orbit coupling, including ground states in r²SCAN+U, r²SCAN and PBEsol+U (28 atoms, 2 k-points, spin-polarised): 14 min on 16 vCPUs (AMD EPYC).", "Together these used 115 vCPU-hours."]}}